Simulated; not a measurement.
{"formula": "Pb2Te3", "space_group": "C2/c", "property": "dielectric response", "method": {"name": "r²SCAN perturbation theory for the field, and r²SCAN+rVV10 finite displacements for the vibrations, at 0 K", "program": "dft", "known_error": "In our tests of r²SCAN on salts of Pb or Bi, without spin–orbit coupling, the static permittivity was typically 17% from the measured one and up to 68% (12 crystals), and the electronic permittivity was typically 26% too low where it was over 10 (6 crystals)."}, "notes": ["The indices and the reflectance, at normal incidence, hold well below the gap and above the vibrations, and the polarisability is by Clausius and Mossotti's relation. A single permittivity is a mean over directions, and the single index and the reflectance follow from the mean electronic permittivity. The principal indices are listed lowest first, and the birefringence is their spread.", "Tensors have x along a and y in the plane of a and b, and a Born tensor is that of the atom at its site's listed position, with a row for each direction of the field. An element's sites are numbered in the structure's order.", "The listed frequencies are harmonic, at Γ and transverse, with each degenerate set given once. Stability away from Γ wasn't calculated.", "The remaining notes are on the crystal's structure and ground state.", "The ground state's two gaps alone don't show whether spin–orbit coupling has inverted the bands.", "Without spin–orbit coupling, the gap in r²SCAN+rVV10 of a compound of Pb, Bi or Po can be far wider than the real one, as it is in PbTe and Bi₂Te₃.", "With spin–orbit coupling a gap in r²SCAN+rVV10 is usually too narrow, unless the bands are inverted, so it needn't be nearer the real one than the gap without."], "caution": "Some of these results are doubtful; see the notes after them.", "values": {"static_permittivity": 77.4, "electronic_permittivity": 19.5, "ionic_permittivity": 57.9, "refractive_index": 4.42, "principal_refractive_indices": [4.141, 4.445, 4.657], "birefringence": 0.516, "reflectance_below_the_gap": 0.398, "electronic_polarisability_Å3_per_formula_unit": 35.0, "static_permittivity_tensor": [[74.0, 0, -37.7], [0, 56.1, 0], [-37.7, 0, 102]], "electronic_permittivity_tensor": [[17.8, 0, -1.1], [0, 21.7, 0], [-1.1, 0, 19.1]], "born_charges_e": [{"site": "Pb", "mean": 4.57, "tensor": [[4.6, -0.66, -1.0], [-0.42, 4.46, -0.09], [-1.24, -0.27, 4.65]]}, {"site": "Te1", "mean": -4.2, "tensor": [[-2.62, 0, 0.69], [0, -5.01, 0], [0.75, 0, -4.98]]}, {"site": "Te2", "mean": -2.47, "tensor": [[-3.29, -1.67, 0.66], [-1.76, -1.95, -1.5], [0.87, -1.94, -2.16]]}], "infrared_active_frequencies_cm-1": [18, 29, 44, 48, 53, 64, 65, 71, 77, 80, 98, 100], "permittivity_that_each_adds": [14.4, 1.25, 1.58, 13.1, 11.3, 2.91, 6.34, 1.76, 1.21, 3.6, 0.38, 0.14], "other_optical_frequencies_cm-1": [23, 32, 37, 43, 52, 54, 55, 78, 84, 86, 93, 105, 106, 161, 164], "highest_polar_longitudinal_frequency_cm-1": 114}, "structure": {"cell": {"a": 10.851, "b": 6.929, "c": 9.531, "beta": 108.24}, "sites": [["Pb", "8f", 0.1175, 0.1962, 0.1204], ["Te", "4e", 0, 0.8515, 0.25], ["Te", "8f", 0.166, 0.4003, 0.4332]], "relaxed_in": "r²SCAN+rVV10", "starting_structure": "a calculated one from the Alexandria database"}, "ground_state": {"method": "r²SCAN+rVV10", "program": "dft", "energy_above_hull_meV_per_atom": 78, "magnetic_order": "none"}, "notes_on_the_results": {"notes": ["The least direct gap is only 0.61 eV in r²SCAN, whose gaps are usually too narrow, and spin–orbit coupling is left out, so the electronic permittivity and the figures that follow from it may be far off.", "Of the 57.9 that the ions add to the mean permittivity, 14.4 comes from the vibration at 18 cm⁻¹ (kinetic energy 75% Te and 25% Pb), 13.1 from that at 48 cm⁻¹ (62% Pb and 38% Te) and 11.3 from that at 53 cm⁻¹ (50% Pb and 50% Te). The polar vibrations' mean frequency, weighted by what each adds and taken over inverse squares, is 32 cm⁻¹.", "The lowest optical vibration's kinetic energy is 75% Te and 25% Pb, and the highest one's 100% Te.", "The lowest frequency is too near zero to tell whether the crystal would distort, since for such a vibration a real one under 20 cm⁻¹ can't be told from an imaginary one.", "Spin–orbit coupling more than halves the gap in r²SCAN+rVV10, so these values, which leave it out, may be far off.", "The structure's symmetry forbids piezoelectricity."]}, "run_times": {"this_property": ["r²SCAN+rVV10 finite-difference Γ-point phonons with their ground state, 2 runs (10 atoms): 2.0 min (120 k-points) and 10 min (486 k-points) on 16 vCPUs (AMD EPYC).", "r²SCAN DFPT permittivity and Born charges with their ground state (10 atoms, 120 k-points, further k-points of its own for the field's response): 2.4 min on 16 vCPUs (AMD EPYC).", "Together these used 3.9 vCPU-hours."]}}